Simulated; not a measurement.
{"formula": "BaSn5", "space_group": "P6/mmm", "property": "plasma frequency and Fermi velocity", "method": {"name": "r²SCAN", "program": "The DFT code and BoltzTraP2 26.3.1", "known_error": "In our tests on 28 metals, its plasma frequencies missed the measured ones by 13% in the median and were mostly too high, most of all in the magnets Fe and FeSn, at 1.7 and 2.6 times the measured."}, "notes": ["BoltzTraP2 interpolated the bands from 1482 irreducible k-points. The sums over the Fermi surface are at 300 K, without spin–orbit coupling. The plasma frequency is Drude's, unscreened. All electrons are taken to have one mean free path λ, which isn't calculated. Correlations that make electrons heavier are left out.", "The remaining notes are on the crystal's structure and ground state.", "A real form can lie above another if it is made at high pressure or temperature. DFT can also misrank two forms, as r²SCAN puts rutile above anatase, and hcp Co above bcc.", "r²SCAN puts grey tin, the reference for Sn, about 0.1 eV per atom too far below white tin, the metal (against the real difference in Mehl et al., arXiv:2010.07168). So a metal's formation energy can be about 0.1 eV too high for each Sn atom, as our fit to measured intermetallics also finds, with a wide scatter. That changes its energy above the hull only where elemental Sn is a competing phase."], "caution": "The crystal's structure or ground state is in some doubt; see the notes after the results.", "values": {"plasma_frequency_eV": 6.53, "rms_fermi_velocity_1e5_m_per_s": 10.8, "resistivity_times_mean_free_path_1e-16_ohm_m2": 13.2, "lowest_plasma_frequency_eV": 3.2, "highest_plasma_frequency_eV": 7.68, "resistivity_times_mean_free_path_along_best_axis_1e-16_ohm_m2": 9.98, "resistivity_times_mean_free_path_along_worst_axis_1e-16_ohm_m2": 38.3}, "structure": {"cell": {"a": 5.395, "c": 7.233}, "sites": [["Ba", "1a", 0, 0, 0], ["Sn", "1b", 0, 0, 0.5], ["Sn", "4h", "1/3", "2/3", 0.2966]], "relaxed_in": "r²SCAN", "starting_structure": "a calculated one from the Materials Project"}, "ground_state": {"method": "r²SCAN", "program": "dft", "energy_above_hull_meV_per_atom": 69, "magnetic_order": "none"}, "notes_on_the_results": {"notes": ["The plasma frequency is 7.68 eV in the ab plane and 3.20 along c, with a root mean square of 6.53.", "The resistivity times λ is 9.98 × 10⁻¹⁶ Ω m² in the ab plane and 38.3 along c, with a harmonic mean of 13.2.", "The remaining notes are on the crystal's structure and ground state.", "Another structure of this formula, one built by analogy with a form of BaGe₅, in space group Imma, lies 20 meV per atom below the crystal."]}, "run_times": {"this_property": ["r²SCAN single point with band energies, 2 runs (6 atoms, 384 k-points): 14 s (bands at 48 k-points) and 18 s (bands at 95 k-points) on 4 vCPUs (AMD EPYC).", "r²SCAN single point with band energies, 7 runs (6 atoms, 384 k-points): from 6 s (bands at 231 k-points) to 20 s (bands at 1,482 k-points) on 16 vCPUs (AMD EPYC), summing to 84 s.", "BoltzTraP2, band interpolation and Boltzmann transport, 5 runs (6 atoms): from 7 s (4 bands, 48 irreducible k-points) to 29 s (5 bands, 1,482 irreducible k-points) on 4 vCPUs (AMD EPYC), summing to 69 s.", "Together these used 29 vCPU-minutes."]}}